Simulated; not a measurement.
{"title": "Co-reactant's ligand exchange, on hydroxylated monoclinic HfO₂(-111), with 2.3 terminal OH and 2.3 bridging OH per nm²: first Hf(NEtMe)₄ binds at O–H and loses NEtMe as HNEtMe; and in this step H₂O replaces the grafted group's NEtMe with OH, releasing HNEtMe", "sort": "co-reactant's ligand exchange", "process": "Steps of this sort occur in a co-reactant's half-cycle of atomic layer deposition. These molecules and this surface are one of many combinations that were calculated for comparison, and need not be a working process.", "equation": "O–Hf(NEtMe)₃* + H₂O → O–Hf(NEtMe)₂(OH)* + HNEtMe", "notation": "A star marks what is bound to the surface. The atoms before a grafted atom count the surface's hydrogens that its ligands have taken, and it may be bonded to more. NEtMe is ethylmethylamido.", "surface": "hydroxylated monoclinic HfO₂(-111), with 2.3 terminal OH and 2.3 bridging OH per nm², carrying the product of O–H* + Hf(NEtMe)₄ → O–Hf(NEtMe)₃* + HNEtMe. Its Hf atom is bonded to two O of the face's own", "molecules": ["Hf(NEtMe)₄, tetrakis(ethylmethylamido)hafnium (TEMAH)", "H₂O, water", "HNEtMe, ethylmethylamine"], "series": [{"series": "on several surfaces: first Hf(NEtMe)₄ binds at X–H and loses NEtMe as HNEtMe; and in this step H₂O replaces the grafted group's NEtMe with OH, releasing HNEtMe", "what_changes": "the surface", "here": "hydroxylated monoclinic HfO₂(-111), with 2.3 terminal OH and 2.3 bridging OH per nm²"}, {"series": "on hydroxylated monoclinic HfO₂(-111), with 2.3 terminal OH and 2.3 bridging OH per nm²: first M(NEtMe)₄ binds at O–H and loses NEtMe as HNEtMe; and in this step H₂O replaces the grafted group's NEtMe with OH, releasing HNEtMe", "what_changes": "the central atom M", "here": "Hf"}, {"series": "on hydroxylated monoclinic HfO₂(-111), with 2.3 terminal OH and 2.3 bridging OH per nm²: first HfL₄ binds at O–H and loses L as HL; and in this step H₂O replaces the grafted group's L with OH, releasing HL", "what_changes": "the ligand L", "here": "NEtMe"}, {"series": "on hydroxylated monoclinic HfO₂(-111), with 2.3 terminal OH and 2.3 bridging OH per nm²: H₂O replaces one NEtMe of grafted Hf(NEtMe)₄", "what_changes": "the number of ligands lost to the surface before", "here": 1}], "method": {"slab": "The slab was cut from the bulk crystal, with 3 trilayers, of which the lowest is held. Water was split on it, at places that were sought with the learned potential PET-MAD and ranked in r²SCAN+rVV10. Its back has the same ending, which is held too. The cell has r²SCAN+rVV10's own lattice constants. A terminal OH can lean over to bridge two Hf at almost no change of energy, so an adsorbate can move it. On the like face of ZrO₂ every OH is bridging. For this record DFT relaxed all but the 45 held atoms of the slab's 162 (Hf₃₇C₉H₃₅N₃O₇₈), in a periodic cell of 11.87 by 12.09 Å at 114° (1.31 nm²) that is 30 Å high.", "dft": "Plane-wave PAW DFT in our DFT code, with a cutoff of 540 eV (around which the plane waves fade out), the Γ point alone, Gaussian smearing of 0.01 eV and a dipole correction. Each gas is one molecule in a box, at the same cutoff. Structures were converged on r²SCAN+rVV10's own forces, to 0.03 eV/Å unless a doubt says otherwise, by our optimiser, in which a learned potential only chooses the next point. Each energy is then a single point with a search for lower electronic states, magnetic ones included. The values in HSE06-D3(BJ), rev-vdW-DF2, RPBE and ωB97M-V are such single points on r²SCAN+rVV10's structures, and not those methods' own minima or saddles. RPBE has no dispersion term, so can put a state that dispersion binds, as it does a large adsorbed molecule, far too high.", "search": "Paths were searched with the potential PET-MAD (PET-MAD-S 1.6, learned from r²SCAN without spin), with D3(BJ) added. From 7 choices of reacting atoms it relaxed 223 poses with the bonds half made, tried to climb from 33 of them to saddles, and drove the bonds from 20 other starts, and found 28 paths, repeats included. The choices were of these sorts: at the grafted Hf, with the molecule's hydrogen going straight to the NEtMe; at the grafted Hf, with the molecule's proton passed on by an OH bonded to two Hf; at the grafted Hf, with the molecule's proton passed on by an OH bonded to one Hf. A second learned potential made 154 further searches for saddles and relaxed 200 poses of the adsorbed gas. 7 of the lowest paths were then tried in DFT. The record gives one that runs downhill from the gas if there is one, and otherwise the lowest, preferring those without side reactions. Each saddle has a negative curvature in DFT, and was followed down on both sides. A lower path, or another reaction altogether, may exist. Any barrier between the gas and the path's start wasn't searched for in DFT.", "zero_point_terms": "They are harmonic, from the vibrations of 20 atoms at and around the reacting bonds, with all the others held. Each is for r²SCAN+rVV10's own states, and needn't suit a method whose value is between others. None is given for a value whose free molecule isn't wholly among those atoms.", "warnings": "The optimiser's points go through the program's interface for dynamics, which can warn of a trajectory's energy whenever the search jumps to an unrelated structure. A real change of electronic state at a given structure shows against its single point, and is then listed as a doubt."}, "known_errors": ["This sort of step missed our check against measurements. Against 4 measured apparent activation energies, of silanes with silica's OH and of water with Al–CH₃, with zero-point terms added, r²SCAN+rVV10 was off by 0.27 eV on average (31% of their mean size), and too low in 2. On the same structures the error was 0.26 eV (30%) in HSE06-D3(BJ), 0.28 eV (33%) in rev-vdW-DF2, 0.48 eV (56%) in RPBE. Of 5 differences over 0.3 eV between those cases, r²SCAN+rVV10 had the right sign in 3, and was off by 0.45 eV (55%) on average. One reference was measured in supercritical CO₂, and one is our slope through two measured rates. No barrier of a metal precursor, or on a nitride, was checked. As a rough test of energies, one molecule's ligand exchanges in r²SCAN+rVV10 released this share of a whole cycle's measured heat, which includes the film's condensation: 72% for Al₂O₃.", "In 97 random steps of this kind, searched with one potential, a second search with twice the tries found a path more than 0.1 eV lower, or one with no barrier, in 16, where barriers averaged 0.9 eV. Three slower ones hadn't ended, and neither search can find a mechanism that wasn't among its routes.", "On our structures, mostly of non-metals, VASP's single points repeated 133 of r²SCAN+rVV10's barriers to 0.008 eV on average (1% of their mean size), and 159 reaction energies to 0.012 eV (1%). A finer k-mesh moved such values by under 0.01 eV on average (under 1%), and by 0.17 eV at most.", "Energies are electronic ones, extrapolated to no smearing, with no zero-point, thermal or entropy terms and no spin–orbit coupling. They hold for this slab and coverage, and the slab's size wasn't varied for this case."], "doubts": ["Some of these results are doubtful; see the notes after them."], "reacting_bonds": {"site_and_mechanism": "at the grafted Hf, with the molecule's hydrogen going straight to the NEtMe", "bonds_to_form": ["H164–N153", "Hf126–O163"], "bonds_to_break": ["O163–H164"], "bonds_free_to_break_or_stay": ["Hf126–N153"]}, "outcome": "One saddle was found on the path.", "values": [{"quantity": "barrier", "definition": "The energy of the saddle less that of the adsorbed complex. The path itself starts 1.09 eV above the latter, and no barrier between those two was calculated.", "eV": {"r²SCAN+rVV10": 1.23, "HSE06-D3(BJ)": 1.25, "rev-vdW-DF2": 1.17, "RPBE": 1.12, "ωB97M-V": 1.31}, "agreement": "The slab's 4 methods with dispersion span 0.14 eV, or 11% of r²SCAN+rVV10's value.", "zero_point_term_to_add_eV": {"r²SCAN+rVV10": -0.09}}, {"quantity": "saddle's energy from the gas", "definition": "The energy of the saddle less that of the reactants apart. It's negative where the saddle lies below the gas's level.", "eV": {"r²SCAN+rVV10": -0.11, "HSE06-D3(BJ)": 0.02, "rev-vdW-DF2": 0.01, "RPBE": 0.61, "ωB97M-V": -0.02}, "agreement": "The slab's 4 methods with dispersion lie on both sides of zero, and span 0.13 eV, or 118% of r²SCAN+rVV10's value. RPBE, without dispersion, has the opposite sign to r²SCAN+rVV10.", "zero_point_term_to_add_eV": {"r²SCAN+rVV10": 0.03}}, {"quantity": "reverse barrier", "definition": "The energy of the saddle less that of the path's end.", "eV": {"r²SCAN+rVV10": 0.71, "HSE06-D3(BJ)": 0.7, "rev-vdW-DF2": 0.69, "RPBE": 0.76, "ωB97M-V": 0.76}, "agreement": "The slab's 4 methods with dispersion span 0.07 eV, or 10% of r²SCAN+rVV10's value.", "zero_point_term_to_add_eV": {"r²SCAN+rVV10": -0.15}}, {"quantity": "adsorption energy", "definition": "The energy of the adsorbed complex less that of the reactants apart. It's negative where the gas binds, before it reacts. Only places near the reacting sites were searched.", "eV": {"r²SCAN+rVV10": -1.34, "HSE06-D3(BJ)": -1.23, "rev-vdW-DF2": -1.15, "RPBE": -0.51, "ωB97M-V": -1.32}, "agreement": "The slab's 4 methods with dispersion agree on the sign, and span 0.19 eV, or 14% of r²SCAN+rVV10's value. RPBE, without dispersion, has the same sign as r²SCAN+rVV10.", "zero_point_term_to_add_eV": {"r²SCAN+rVV10": 0.12}}, {"quantity": "reaction energy", "definition": "The energy of the products apart less that of the reactants apart. It's negative where the step releases energy. The surface after was relaxed from this path's end, and may not be in its lowest form.", "eV": {"r²SCAN+rVV10": -0.72, "HSE06-D3(BJ)": -0.63, "rev-vdW-DF2": -0.69, "RPBE": -1.07, "ωB97M-V": -0.69}, "agreement": "The slab's 4 methods with dispersion agree on the sign, and span 0.09 eV, or 12% of r²SCAN+rVV10's value. RPBE, without dispersion, has the same sign as r²SCAN+rVV10."}, {"quantity": "reaction energy to the lowest product found", "definition": "The same equation's energy, to the lowest product of a separate search over sites and conformers, which a learned potential proposed and DFT relaxed. No path to that product was calculated. This case's series take this value. Its route or site, before it relaxed: at the grafted Hf, with the molecule's proton passed on by an OH bonded to two Hf. In it Hf107 is bonded to O96, O83, O85, O163, O116, O109 and O114; O116 is bonded to H164, Hf91 and Hf107; Hf126 is bonded to O121, N153, O163, N141, O109 and C142; O163 is bonded to H165, Hf126 and Hf107; H164 is bonded to O116.", "eV": {"r²SCAN+rVV10": -0.92, "HSE06-D3(BJ)": -0.84, "rev-vdW-DF2": -0.91, "RPBE": -1.79, "ωB97M-V": -0.84}, "agreement": "The slab's 4 methods with dispersion agree on the sign, and span 0.08 eV, or 9% of r²SCAN+rVV10's value. RPBE, without dispersion, has the same sign as r²SCAN+rVV10."}, {"quantity": "reaction energy before anything leaves", "definition": "The energy of the path's end less that of the reactants apart.", "eV": {"r²SCAN+rVV10": -0.82, "HSE06-D3(BJ)": -0.68, "rev-vdW-DF2": -0.67, "RPBE": -0.15, "ωB97M-V": -0.78}, "agreement": "The slab's 4 methods with dispersion agree on the sign, and span 0.15 eV, or 18% of r²SCAN+rVV10's value. RPBE, without dispersion, has the same sign as r²SCAN+rVV10.", "zero_point_term_to_add_eV": {"r²SCAN+rVV10": 0.18}}, {"quantity": "desorption energy of what leaves", "definition": "The energy of the products apart less that of the path's end. It includes the surface's relaxation afterwards, and no barrier to it was searched for.", "eV": {"r²SCAN+rVV10": 0.09, "HSE06-D3(BJ)": 0.04, "rev-vdW-DF2": -0.01, "RPBE": -0.92, "ωB97M-V": 0.09}, "agreement": "The slab's 4 methods with dispersion lie on both sides of zero, and span 0.10 eV. RPBE, without dispersion, has the opposite sign to r²SCAN+rVV10."}], "rate_constants": {"about": "log₁₀ of rates in s⁻¹ over one saddle at one site, by harmonic transition-state theory. Each takes its method's energies, and r²SCAN+rVV10's quantum vibrations of the atoms that the zero-point terms cover, with those under 50 cm⁻¹ raised to that. The spread is that of the methods with dispersion. It isn't the whole error, since tunnelling, other paths, anharmonic motion and the other atoms' entropy are left out. None is given where a barrier is too low for the theory, or from a molecule that the method binds by under 3kT. They haven't been checked against measurements, and aren't rates of growth or etching.", "tables": [{"of": "From the gas over the saddle. It's for a free site and an ideal gas at 1 Torr, and holds while adsorbed molecules mostly desorb again. None is given where they would mostly fill the site.", "rates": [{"celsius": 300, "log10_per_second": {"r²SCAN+rVV10": 2.5, "HSE06-D3(BJ)": 1.4, "rev-vdW-DF2": 1.4, "RPBE": -3.8, "ωB97M-V": 1.7}, "spread_in_decades": 1.1}, {"celsius": 400, "log10_per_second": {"r²SCAN+rVV10": 2.4, "HSE06-D3(BJ)": 1.4, "rev-vdW-DF2": 1.5, "RPBE": -3.0, "ωB97M-V": 1.7}, "spread_in_decades": 1.0}]}, {"of": "From the adsorbed complex over the saddle. The molecule can desorb instead, so this doesn't rank gases by how readily they react.", "rates": [{"celsius": 100, "log10_per_second": {"r²SCAN+rVV10": -2.7, "HSE06-D3(BJ)": -3.0, "rev-vdW-DF2": -1.9, "RPBE": -1.3, "ωB97M-V": -3.8}, "spread_in_decades": 1.9}, {"celsius": 200, "log10_per_second": {"r²SCAN+rVV10": 0.6, "HSE06-D3(BJ)": 0.3, "rev-vdW-DF2": 1.2, "RPBE": 1.7, "ωB97M-V": -0.3}, "spread_in_decades": 1.5}, {"celsius": 300, "log10_per_second": {"r²SCAN+rVV10": 2.7, "HSE06-D3(BJ)": 2.5, "rev-vdW-DF2": 3.3, "RPBE": 3.6, "ωB97M-V": 2.0}, "spread_in_decades": 1.3}, {"celsius": 400, "log10_per_second": {"r²SCAN+rVV10": 4.2, "HSE06-D3(BJ)": 4.1, "rev-vdW-DF2": 4.7, "RPBE": 5.0, "ωB97M-V": 3.6}, "spread_in_decades": 1.1}]}]}, "states": {"about": "All of these are r²SCAN+rVV10's, unless a key names another method. An atom's number is its place in the cell, and a bonded neighbour is any atom within about 1.3 times the sum of the covalent radii, which at a saddle can be a mere contact. Energies count from the surface before the step, with any arriving gas far away. An imaginary wavenumber is from DFT's curvature along a direction that the optimiser's model gave, so its size is a lower limit. Stiff vibrations are the harmonic ones above 1300 cm⁻¹, of the atoms around the reacting bonds alone. A slab's gap and edges are those of the whole thin slab at its k-points, surface states and underside included, so they aren't the material's own. Where a molecule has no bound empty level, its LUMO is a state of its box. The dipole is the whole cell's, and is positive where its positive end is on top.", "in_order": [{"state": "the surface before the step", "is": "a minimum", "lengths_Å": {"Hf126–N153": 2.06}, "bonded_neighbours_Å": {"Hf126": "O121 1.92, O109 2.20, N153 2.06, N141 2.17, N129 2.21, C142 2.64", "N153": "C154 1.45, C152 1.46, Hf126 2.06"}, "bader_charges_e": {"Hf126": 2.5, "N153": -1.26}, "gap_eV": {"r²SCAN+rVV10": 3.39, "HSE06-D3(BJ)": 4.38}, "band_edges_from_the_vacuum_eV": {"r²SCAN+rVV10": {"highest_filled": -4.95, "lowest_empty": -1.55}, "HSE06-D3(BJ)": {"highest_filled": -5.55, "lowest_empty": -1.18}}, "dipole_e_Å": 0.48}, {"state": "the arriving gas", "is": "a molecule of H₂O", "lengths_Å": {"O163–H164": 0.96}, "stiff_vibrations_per_cm": [1642, 3811, 3913], "bonded_neighbours_Å": {"O163": "H164 0.96, H165 0.96", "H164": "O163 0.96"}, "bader_charges_e": {"O163": -1.13, "H164": 0.57}, "homo_lumo_gap_eV": {"r²SCAN+rVV10": 7.22, "HSE06-D3(BJ)": 7.97}}, {"state": "the adsorbed complex", "is": "a minimum off the path, the lowest that was found with the gas whole, which may lie at another site", "energy_eV": -1.34, "lengths_Å": {"O163–H164": 0.97, "O163–Hf102": 2.32, "H165–O122": 1.64}, "bonded_neighbours_Å": {"Hf102": "O81 2.03, O114 2.08, O104 2.11, O96 2.15, O110 2.15, O90 2.25, O163 2.32", "O122": "H124 0.96, Hf98 2.09", "O163": "H164 0.97, H165 1.01, Hf102 2.32", "H164": "O163 0.97", "H165": "O163 1.01"}, "bader_charges_e": {"Hf102": 2.73, "O122": -1.27, "O163": -1.25, "H164": 0.61, "H165": 0.65, "sum over the atoms from the gas": 0.01}, "gap_eV": {"r²SCAN+rVV10": 3.43, "HSE06-D3(BJ)": 4.38}, "dipole_e_Å": 0.56, "other_bonds_since_the_reactants": "Hf102–O163 formed"}, {"state": "the path's start", "is": "a minimum", "energy_eV": -0.24, "lengths_Å": {"H164–N153": 2.48, "Hf126–O163": 2.56, "O163–H164": 0.96, "Hf126–N153": 2.1}}, {"state": "the saddle", "is": "a saddle", "energy_eV": -0.11, "lengths_Å": {"H164–N153": 1.45, "Hf126–O163": 2.33, "O163–H164": 1.1, "Hf126–N153": 2.29}, "angles_deg": {"O163–H164–N153": 149, "Hf126–N153–H164": 72, "H164–O163–Hf126": 74, "N153–Hf126–O163": 64}, "imaginary_wavenumber_per_cm": 365, "bonded_neighbours_Å": {"Hf126": "O121 1.92, O109 2.17, O163 2.33, N141 2.18, N129 2.27, N153 2.29, H164 2.29, C142 2.74", "N153": "C154 1.46, C152 1.47, Hf126 2.29", "O163": "H165 0.96, H164 1.10, Hf126 2.33", "H164": "O163 1.10, Hf126 2.29"}, "bader_charges_e": {"Hf126": 2.56, "N153": -1.24, "O163": -1.23, "H164": 0.57}, "gap_eV": {"r²SCAN+rVV10": 3.57, "HSE06-D3(BJ)": 4.6}, "dipole_e_Å": 0.5}, {"state": "the path's end", "is": "a minimum", "energy_eV": -0.82, "lengths_Å": {"H164–N153": 1.02, "Hf126–O163": 2.1, "O163–H164": 2.08, "Hf126–N153": 2.56}, "bonded_neighbours_Å": {"Hf126": "O121 1.93, O109 2.09, O163 2.10, N141 2.23, N129 2.27, N153 2.56, C142 2.77", "N153": "H164 1.02, C154 1.47, C152 1.48, Hf126 2.56", "O163": "H165 0.96, Hf126 2.10", "H164": "N153 1.02"}, "bader_charges_e": {"Hf126": 2.56, "N153": -1.11, "O163": -1.25, "H164": 0.4}, "gap_eV": {"r²SCAN+rVV10": 3.92, "HSE06-D3(BJ)": 4.85}, "dipole_e_Å": 1.03}, {"state": "the surface after the step", "is": "a minimum", "lengths_Å": {"Hf126–O163": 1.94}, "stiff_vibrations_per_cm": [1438, 1493, 1525, 2969, 3045, 3065, 3966], "bonded_neighbours_Å": {"Hf126": "O121 1.92, O163 1.94, O109 2.15, N141 2.16, N129 2.20, C142 2.67", "O163": "H165 0.95, Hf126 1.94"}, "bader_charges_e": {"Hf126": 2.56, "O163": -1.28}, "gap_eV": {"r²SCAN+rVV10": 4.04, "HSE06-D3(BJ)": 5.07}, "band_edges_from_the_vacuum_eV": {"r²SCAN+rVV10": {"highest_filled": -5.53, "lowest_empty": -1.49}, "HSE06-D3(BJ)": {"highest_filled": -6.18, "lowest_empty": -1.1}}, "dipole_e_Å": 0.52}, {"state": "the leaving gas", "is": "a molecule of C₃H₉N", "lengths_Å": {"H164–N153": 1.01}, "bonded_neighbours_Å": {"N153": "H164 1.01, C154 1.45, C152 1.45", "H164": "N153 1.01"}, "bader_charges_e": {"N153": -1.03, "H164": 0.33}, "homo_lumo_gap_eV": {"r²SCAN+rVV10": 5.15, "HSE06-D3(BJ)": 5.6}}]}, "structures": {"about": "Positions in Å of the reacting groups and the atoms that hold them, with the vacuum along +z. The slab is periodic in its plane, so two bonded atoms may be printed a cell apart. The minima and saddles are r²SCAN+rVV10's.", "the path's start": "O109 -1.54 8.88 15.52; O121 -3.84 8.90 16.74; Hf126 -2.19 8.65 17.68; N129 -1.27 10.74 17.55; N141 -0.91 6.89 17.36; C142 0.33 7.56 17.80; C151 -5.08 9.51 19.47; C152 -3.87 9.31 20.37; N153 -2.62 8.93 19.72; C154 -1.60 8.86 20.75; H155 -5.93 9.81 20.09; H156 -5.36 8.61 18.93; H157 -4.92 10.29 18.73; H158 -4.12 8.57 21.15; H159 -3.70 10.25 20.93; H160 -1.84 8.10 21.51; H161 -1.50 9.82 21.29; H162 -0.62 8.61 20.34; O163 -3.61 6.63 18.37; H164 -4.03 6.96 19.17; H165 -4.31 6.30 17.78", "the saddle": "O109 -1.54 8.88 15.56; O121 -3.82 8.95 16.76; Hf126 -2.14 8.68 17.64; N129 -1.25 10.77 17.53; N141 -0.91 6.90 17.35; C142 0.35 7.54 17.79; C151 -4.86 9.67 19.86; C152 -3.51 9.68 20.57; N153 -2.43 8.95 19.89; C154 -1.33 8.85 20.85; H155 -5.55 10.33 20.37; H156 -5.30 8.67 19.86; H157 -4.79 9.99 18.82; H158 -3.65 9.25 21.57; H159 -3.21 10.73 20.74; H160 -1.61 8.21 21.71; H161 -1.05 9.83 21.25; H162 -0.44 8.41 20.40; O163 -3.42 7.04 18.69; H164 -3.09 7.72 19.50; H165 -4.37 7.12 18.57", "the path's end": "O109 -1.51 8.87 15.57; O121 -3.66 9.65 16.74; Hf126 -2.13 8.81 17.57; N129 -1.10 10.83 17.64; N141 -0.97 6.92 17.36; C142 0.30 7.49 17.82; C151 -4.66 9.92 20.00; C152 -3.35 9.83 20.75; N153 -2.34 8.95 20.11; C154 -1.20 8.82 21.04; H155 -5.31 10.64 20.49; H156 -5.18 8.95 20.00; H157 -4.53 10.24 18.96; H158 -3.53 9.47 21.77; H159 -2.90 10.82 20.84; H160 -1.52 8.38 21.99; H161 -0.78 9.80 21.24; H162 -0.43 8.18 20.61; O163 -3.59 7.44 18.19; H164 -2.78 8.04 20.00; H165 -4.42 7.93 18.28"}, "notes_on_the_results": {"doubts": ["The path's start lies 1.09 eV above the adsorbed complex. No path up to it was converged, so a higher saddle may lie there. Or a much easier way may start from that complex.", "In the adsorbed complex, from which the barrier counts, the gas is bonded to Hf102 and not to the reacting site. It binds there by 1.34 eV in r²SCAN+rVV10, so much of that value may be its release, and not the reaction's own barrier."]}, "run_times": ["search for the lowest product with the learned potential PET-MAD and D3(BJ), 2 runs (165 to 175 atoms): 548 to 1,276 s each on 16 vCPUs (AMD EPYC, Intel Xeon).", "first guesses at the step's saddles with the learned potential PET-MAD and D3(BJ), 2 runs (165 to 175 atoms): 666 to 739 s each on 16 vCPUs (Intel Xeon).", "relaxations with a learned potential, and not DFT, 3 runs (152 to 165 atoms): 52 to 66 s each on one shared H100.", "checks of the proposed structures with the learned potential PET-MAD and D3(BJ), 3 runs (165 to 175 atoms): 88 to 500 s each on 8 vCPUs (AMD EPYC, Intel Xeon).", "r²SCAN+rVV10 relaxation in our DFT code, with the learned potential PET-MAD choosing the steps, 15 runs (126 to 165 atoms): 44 to 203 s each on 16 vCPUs (AMD EPYC).", "r²SCAN+rVV10 single point in our DFT code, with a search for lower electronic states, 18 runs (126 to 165 atoms): 99 to 251 s each on 16 vCPUs (AMD EPYC).", "r²SCAN+rVV10 relaxation of a molecule in our DFT code, with the learned potential PET-MAD choosing the steps (49 atoms): 60 s on 16 vCPUs (AMD EPYC).", "r²SCAN+rVV10 single point of a molecule in our DFT code, with a search for lower electronic states (49 atoms): 68 s on 16 vCPUs (AMD EPYC).", "search for the step's paths with the learned potential PET-MAD and D3(BJ) (165 atoms): 8,514 s on 16 vCPUs (Intel Xeon).", "searches for saddles and their ends with a learned potential, and not DFT, 3 runs (165 atoms): 52 to 757 s each on one shared H100.", "turning groups about their bonds, with no energies: 4 s on 4 vCPUs (AMD EPYC).", "r²SCAN+rVV10 relaxation of a molecule in our DFT code, with the learned potential PET-MAD choosing the steps, 3 runs (3 to 13 atoms): 12 to 34 s each on 8 vCPUs (AMD EPYC, Intel Xeon).", "r²SCAN+rVV10 single point of a molecule in our DFT code, with a search for lower electronic states, 3 runs (3 to 13 atoms): 15 to 45 s each on 8 vCPUs (AMD EPYC).", "r²SCAN+rVV10 search for saddles and their ends in our DFT code, with the learned potential PET-MAD choosing the steps (165 atoms): 2,216 s on 16 vCPUs (AMD EPYC).", "rev-vdW-DF2 single point in our DFT code, with a search for lower electronic states, 2 runs (152 to 162 atoms): 94 to 127 s each on 16 vCPUs (AMD EPYC).", "RPBE single point in our DFT code, with a search for lower electronic states, 2 runs (152 to 162 atoms): 73 to 89 s each on 16 vCPUs (AMD EPYC).", "HSE06-D3(BJ) single point in our DFT code, with a search for lower electronic states, 2 runs (152 to 162 atoms): 23 to 24 s each on one H200.", "ωB97M-V single point in our DFT code, with a search for lower electronic states, 2 runs (152 to 162 atoms): 55 to 60 s each on one H200.", "rev-vdW-DF2 single point of a molecule in our DFT code, with a search for lower electronic states, 2 runs (3 to 13 atoms): 11 to 27 s each on 8 vCPUs (AMD EPYC, Intel Xeon).", "RPBE single point of a molecule in our DFT code, with a search for lower electronic states, 2 runs (3 to 13 atoms): 6 to 14 s each on 8 vCPUs (AMD EPYC, Intel Xeon).", "HSE06-D3(BJ) single point of a molecule in our DFT code, with a search for lower electronic states, 2 runs (3 to 13 atoms): 12 to 31 s each on 8 vCPUs (AMD EPYC, Intel Xeon).", "ωB97M-V single point of a molecule in our DFT code, with a search for lower electronic states, 2 runs (3 to 13 atoms): 34 to 95 s each on 8 vCPUs (AMD EPYC, Intel Xeon).", "rev-vdW-DF2 single points on 4 structures in our DFT code, with a search for lower electronic states (165 atoms): 323 s on 16 vCPUs (AMD EPYC).", "RPBE single points on 4 structures in our DFT code, with a search for lower electronic states (165 atoms): 413 s on 16 vCPUs (AMD EPYC).", "HSE06-D3(BJ) single points on 4 structures in our DFT code, with a search for lower electronic states (165 atoms): 106 s on one H200.", "ωB97M-V single points on 4 structures in our DFT code, with a search for lower electronic states (165 atoms): 235 s on one H200.", "r²SCAN+rVV10 force constants by finite differences in our DFT code, 5 runs (152 to 165 atoms): 1,110 to 1,976 s each on 16 vCPUs (AMD EPYC).", "r²SCAN+rVV10 force constants by finite differences in our DFT code, 2 runs (3 to 13 atoms): 35 to 321 s each on 8 vCPUs (AMD EPYC)."]}